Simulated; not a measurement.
{"formula": "Y3Mg3RhPt2", "space_group": "P-62m", "property": "relaxed structure and formation energy", "method": {"name": "r²SCAN", "program": "our DFT code", "known_error": "On alloys and other crystals with few anions or none in our tests, it missed measured formation enthalpies by 0.05 eV per atom and volumes by 1.5% on average. Its competing phases and elements may have used any of our builds. Put on one zero, their energies agreed within 0.13 meV per atom in nine of ten, but about one magnetic run in fifty ended in another state."}, "notes": ["A learned potential took the relaxation's first steps, and DFT finished it. No distortion of lower symmetry was looked for, except any that an order of spins or orbitals brings, so the crystal may be unstable against one.", "The values with spin–orbit coupling rest on a further run, with no atom moved. All the others leave it out.", "The hull is built from a list of measured and predicted phases of these elements, in the same method. Most of those were relaxed by a learned potential and then loosely by DFT, which in a few left the potential's cell as it was.", "In our tests the cohesive energies of 22 transition metals missed by 0.4 eV per atom on average, and a compound carries its elements' errors in proportion.", "The states at the Fermi level are averaged over about 0.1 eV.", "The formation energy is relative to hcp Y (ferromagnetic in r²SCAN, unlike the real metal; the moments lower that metal by about 40 meV per Y atom), hcp Mg, fcc Rh and fcc Pt.", "Our list of phases has no other structure of this formula, so none was compared."], "structure": {"cell": {"a": 7.361, "c": 4.039}, "sites": [["Y", "3f", 0.4078, 0, 0], ["Mg", "3g", 0.7573, 0, 0.5], ["Rh", "1a", 0, 0, 0], ["Pt", "2d", "1/3", "2/3", 0.5]], "relaxed_in": "r²SCAN", "before_relaxation": {"source": "a calculated one from the Open Quantum Materials Database", "space_group": "P-62m", "cell": {"a": 7.349, "c": 4.069}, "sites": [["Y", "3f", 0.4079, 0, 0], ["Mg", "3g", 0.7571, 0, 0.5], ["Rh", "1a", 0, 0, 0], ["Pt", "2d", "1/3", "2/3", 0.5]]}}, "values": {"formation_energy_eV_per_atom": -0.889, "energy_above_hull_meV_per_atom": 10, "cohesive_energy_eV_per_atom": 4.7, "band_gap_eV": 0.0, "states_at_fermi_level_per_eV_per_atom": 0.6, "unenhanced_sommerfeld_coefficient_mJ_per_K2_per_mol_of_atoms": 1.42, "density_g_per_cm3": 7.29, "volume_Å3_per_atom": 21.06, "magnetic_order": "none", "formation_energy_with_spin_orbit_eV_per_atom": -0.879, "band_gap_with_spin_orbit_eV": 0.0, "states_at_fermi_level_with_spin_orbit_per_eV_per_atom": 0.6, "dimensions_of_bonding": 3, "is_polar": false, "nearest_neighbours_Å": {"Mg–Rh": 2.7, "Mg–Pt": 2.85, "Y–Rh": 3.0}, "neighbours": {"Y": "1 Rh at 3.00 Å, 4 Pt at 3.01 Å and 6 Mg (2 at 3.27 and 4 at 3.30 Å)", "Mg": "2 Rh at 2.70 Å, 2 Pt at 2.85 Å, 2 Mg at 3.09 Å and 6 Y (2 at 3.27 and 4 at 3.30 Å)", "Rh": "6 Mg at 2.70 Å and 3 Y at 3.00 Å", "Pt": "3 Mg at 2.85 Å and 6 Y at 3.01 Å"}, "shortest_distances_of_other_pairs_Å": {"Y–Y": 3.86}, "lowest_mixture_of_other_formulas": [{"formula": "YMgPt", "space_group": "Pnma", "share_of_atoms": 0.667, "formation_energy_eV_per_atom": -1.016, "structure_is_from": "our own calculations"}, {"formula": "YMgRh", "space_group": "Pnma", "share_of_atoms": 0.333, "formation_energy_eV_per_atom": -0.664, "structure_is_by_analogy": true}], "energy_above_that_mixture_meV_per_atom": 10}, "repeats": [{"of": "relaxation and ground state", "report": ["VASP relaxed Y₃Mg₃RhPt₂ again in r²SCAN, from our DFT code's structure but with its own starting spins, with VASP's own PAW files and energies of the elements. Our DFT code's values are in brackets.", "It has space group P-62m, with a = 7.344 Å (7.361 Å), c = 4.053 Å (4.039 Å), and no atom shifted by more than 0.005 Å within the cell.", "Formation energy: −0.896 eV per atom (−0.889).", "Volume: 21.03 Å³ per atom (21.06).", "Gap: 0.00 eV (0.00)."], "run_times": {"this_calculation": ["The learned potential PET-OMat, finite-difference Hessian to precondition DFT's relaxation, 2 runs (9 atoms): 10 to 11 s each on 4 vCPUs (AMD EPYC)."]}}], "notes_on_the_results": {"notes": ["No lower state came from starting with parallel or opposed spins."]}, "run_times": {"relaxation_and_ground_state": ["The learned potential PET-MAD, first guess at the structure, which DFT may not use (9 atoms): 13 s on 4 vCPUs (AMD EPYC).", "Our DFT code, r²SCAN single point, 11 runs: from 10 s (9 atoms, 225 k-points, light settings) to 50 s (18 atoms, 5×5×5 k-mesh, spin-polarised, light settings) on 4 vCPUs (AMD EPYC), summing to 3.7 min.", "Our DFT code, r²SCAN single point, 3 runs (18 atoms, spin-polarised, light settings): from 22 s (180 k-points) to 33 s (162 k-points) on 16 vCPUs (AMD EPYC), summing to 79 s.", "Our DFT code, r²SCAN relaxation (9 atoms, 225 k-points, 5 steps): 17 s on 4 vCPUs (AMD EPYC).", "Our DFT code, r²SCAN single point with band energies (9 atoms, 270 k-points, bands at 120 k-points): 13 s on 16 vCPUs (AMD EPYC).", "Our DFT code, r²SCAN single point with density of states (9 atoms, 112 k-points, 896-point k-mesh for the density of states): 15 s on 4 vCPUs (AMD EPYC).", "Our DFT code, r²SCAN+SOC single point with density of states (9 atoms, 112 k-points, 896-point k-mesh for the density of states): 20 s on 16 vCPUs (AMD EPYC).", "Together these used 48 vCPU-minutes."]}}